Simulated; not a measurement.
{"formula": "CeMgPN", "space_group": "R-3m", "property": "refractive index and optical absorption", "method": {"name": "r²SCAN by independent particles, moved to HSE06's gap, without excitons, local fields, phonons or spin–orbit coupling", "program": "dft", "known_error": "In our tests on 54 crystals with direct gaps over 1.2 eV, it missed the refractive index measured below the gap by 3% on average, while Abbe numbers were about a quarter too high, and absorption near the edge was often only half the measured."}, "notes": ["r²SCAN misplaces the f levels of Ce, so the transitions from or to them are unreliable.", "The onsets share the error of HSE06's gap. In our three tests on gaps that end in an empty f level, HSE06 without spin–orbit coupling lay 0 to 1.1 eV above the measured optical gap.", "Coordinates of k are in the reciprocal axes of the conventional cell."], "values": {"refractive_index_at_long_wavelengths": 3.14, "electronic_permittivity": 9.88, "refractive_index_at_589_nm": 4.5, "refractive_index_at_589_nm_by_polarisation": {"across c": 4.42, "along c": 4.65}, "birefringence_at_long_wavelengths": 0.24, "birefringence_at_589_nm": 0.226, "abbe_number": null, "onset_of_direct_absorption_at_1_per_μm_eV": 1.93, "onset_above_band_gap_eV": 0.18, "onset_of_direct_absorption_at_10_per_μm_eV": 2.1, "direct_absorption_at_589_nm_per_μm": 10, "efficiency_of_an_ideal_solar_cell_0.5_μm_thick_by_direct_absorption_percent": 23.0}, "structure": {"cell": {"a": 4.078, "c": 30.795}, "sites": [["Ce", "6c", 0, 0, 0.1224], ["Mg", "6c", 0, 0, 0.3021], ["P", "6c", 0, 0, 0.3894], ["N", "6c", 0, 0, 0.1941]], "relaxed_in": "r²SCAN", "starting_structure": "a calculated one, made by putting other elements into a structure from the Materials Project or the Crystallography Open Database and relaxing it with the learned potential PET-OMat"}, "ground_state": {"method": "r²SCAN", "program": "dft", "energy_above_hull_meV_per_atom": 55, "magnetic_order": "none"}, "notes_on_the_results": {"notes": ["Every transition is moved up by 0.73 eV, which makes the least direct gap 1.75 eV, as in HSE06. That is also its band gap.", "The transition across r²SCAN's least direct gap, at a point near k = (0.03, 0.01, 0), is weak: its Kane energy 2|p|²/m is 0.05 eV, as a mean over polarisations (0.00 across c and 0.15 along c). No transition at that point up to 3.0 eV higher has a mean Kane energy of 1 eV.", "Some polarisation reaches 1 per μm at 1.76 eV, and at 2.02 eV all of them do, a spread of 0.25 eV. By axis, it is first reached at 1.93 eV across c and 1.76 eV along c. In between, the strongest absorption falls back to 0.52 per μm, at 1.88 eV.", "Up to 9 eV, the mean ε₂, smoothed by 0.1 eV, has peaks of 15 at 2.5 eV and 13 at 6.6 eV.", "Light of 589 nm lies above the direct gap, so the index there is the real part of a complex one, which we haven't tested and which can change fast with the wavelength. The mean index doesn't rise from 656 nm to 486, where it is 3.92 and 3.72, so it has no Abbe number.", "Sunlight (AM1.5G) offers 21.1 mA/cm² above the band gap of 1.75 eV, of which a film 500 nm thick on a mirror, with no reflection at its front, absorbs 17.3. With only the radiative loss of a perfect absorber with that gap, a film's efficiency would be 23.0%.", "The remaining notes are on the crystal's structure and ground state.", "At its size, the gap in r²SCAN is typically 20 to 40% too narrow, by our tests, and can be under half the real one."]}, "run_times": {"this_property": ["HSE06 single point with band energies (8 atoms, 98 k-points, bands at 5 k-points): 57 s on 16 vCPUs (Intel Xeon).", "r²SCAN single point with independent-particle optics (8 atoms, 121 k-points, 86 bands, k·p interpolation between the k-points): 22 s on 4 vCPUs (Intel Xeon).", "r²SCAN single point with independent-particle optics (8 atoms, 121 k-points, 1 k-point for the optics, 36 empty bands): 17 s on 4 vCPUs (Intel Xeon).", "Together these used 18 vCPU-minutes."]}}